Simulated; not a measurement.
{"formula": "Sr2PtAu", "space_group": "P4/mmm", "property": "Bader charges", "method": {"name": "r²SCAN, with Bader's analysis of the density", "program": "our DFT code", "known_error": "In our tests on over 100 crystals, our DFT code's and VASP's mean charges of an element differed by 0.01 e in the median, and by about 0.3 e at most, in perchlorates, where our DFT code's match a calculation with all the electrons."}, "notes": ["A Bader charge is not an oxidation state: in a salt it's usually smaller, and in an alloy it also counts how the atoms share the space.", "Our own script averages the atoms' charges, and gives any maximum of the density on a bond between two like atoms of a non-metal or metalloid to those atoms.", "Electrons between the atoms, as in an electride, count as an atom's unless the density has a maximum there.", "The values leave out spin–orbit coupling."], "caution": "The crystal's structure or ground state is in some doubt; see the notes after the results.", "values": {"mean_charges_e": {"Sr": 1.36, "Pt": -1.52, "Au": -1.2}, "mean_basin_volumes_Å3": {"Sr": 18.5, "Pt": 33.0, "Au": 34.1}}, "structure": {"cell": {"a": 3.73, "c": 7.489}, "sites": [["Sr", "2g", 0, 0, 0.2366], ["Pt", "1c", 0.5, 0.5, 0], ["Au", "1d", 0.5, 0.5, 0.5]], "relaxed_in": "r²SCAN", "starting_structure": "a calculated one from the Open Quantum Materials Database"}, "ground_state": {"method": "r²SCAN", "program": "our DFT code", "energy_above_hull_meV_per_atom": 70, "magnetic_order": "none"}, "notes_on_the_results": {"notes": ["The remaining notes are on the crystal's structure and ground state.", "The crystal lies 70 meV per atom above another structure of this formula, one from Alexandria in space group P2_1/m."]}, "run_times": {"this_property": ["Our DFT code, r²SCAN single point with Bader charges (4 atoms, 1,944 k-points): 28 s on 4 vCPUs (Intel Xeon)."]}}